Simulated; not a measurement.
{"formula": "PbV4Se8", "space_group": "C2/m", "property": "orbital make-up of the electronic states", "method": {"name": "r²SCAN, with Löwdin's projections of the states", "program": "our DFT code", "known_error": "In our tests on 61 crystals, our DFT code and VASP agreed within 0.05 eV on a centre and 1 point on a share nine times in ten, but another choice of orbitals often changes a share by 10 to 60% of itself, and typically moves a centre by 0.1 eV, or by 0.3 for an early metal's d and 0.7 for a metal's p."}, "notes": ["Our DFT code projects the states on free atoms' orbitals, made orthogonal by Löwdin's method, and our own script averages over energy, so counts and shares are approximate.", "A shell's centre is the mean energy of the middle 80% of its filled states, over all its element's atoms, and its marks are the means around their 10% and 90% points. Its count includes its share of the bonds, so a formally empty shell has one too.", "Energies are from the Fermi level, and states are counted down to −17 eV. A shell may have gaps between its marks, so its centre is a mean and needn't be a level. Weight in a distant band can pull a mark far out, and the centre too.", "Densities of states are of both spins, and are converged to about 5%, except beside narrow peaks and in dips. Those at the Fermi level are averaged over about 0.1 eV, so beside a steep edge they take in its tail.", "The rest of the states lies in shells that aren't named, such as most elements' outer s, or in no orbital, as between the atoms. Most metals' empty p shells aren't projected on, so their neighbours' counts and shares take in part of that weight.", "These states are calculated without spin–orbit coupling, which would split Pb 6p and Se 4p.", "The remaining notes are on the crystal's structure and ground state.", "Without a U, r²SCAN can turn an insulating sulfide or selenide with moments into a metal, as r²SCAN did GaV₄S₈ in our tests, though most such metals had no gap in HSE06 either.", "r²SCAN can give a metal moments that are too large, or that the real one lacks, and can choose the wrong order."], "caution": "The crystal's structure or ground state is in some doubt; see the notes after the results.", "structure": {"cell": {"a": 12.251, "b": 7.141, "c": 9.276, "beta": 128.81}, "sites": [["Pb", "2a", 0, 0, 0], ["V", "4h", 0, 0.2826, 0.5], ["V", "4i", 0.2742, 0, 0.5036], ["Se", "4i", 0.007, 0, 0.3308], ["Se", "4i", 0.4689, 0, 0.2686], ["Se", "8j", 0.2367, 0.2547, 0.2957]], "relaxed_in": "r²SCAN", "starting_structure": "a calculated one from the Alexandria database"}, "values": {"filled_shells": {"Pb 6s": {"electrons_per_atom": 1.9, "centre_eV": -7.76, "lower_mark_eV": -9.7, "upper_mark_eV": -2.4}, "Pb 6p": {"electrons_per_atom": 1.5, "centre_eV": null, "lower_mark_eV": null, "upper_mark_eV": -1.2}, "V 3d": {"electrons_per_atom": 3.7, "centre_eV": -2.08, "lower_mark_eV": -5.1, "upper_mark_eV": -0.5}, "Se 4p": {"electrons_per_atom": 4.5, "centre_eV": -2.99, "lower_mark_eV": -4.8, "upper_mark_eV": -1.2}}, "states_at_the_fermi_level_per_eV_per_atom": 0.37, "mean_states_per_eV_per_atom_in_ranges_from_the_fermi_level": {"−1.5 to 0 eV": 0.59, "−0.3 to 0 eV": 0.3, "0 to 0.3 eV": 0.46, "0 to 1.5 eV": 0.49}, "shares_at_the_fermi_level_percent": {"V 3d": 75, "Se 4p": 21, "Pb 6p": 2, "the rest": 2}, "states_at_the_fermi_level_per_eV_per_atom_of_its_element": {"Pb 6s": 0.014, "Pb 6p": 0.084, "V 3d": 0.91, "Se 4p": 0.12}}, "ground_state": {"method": "r²SCAN", "program": "our DFT code", "energy_above_hull_meV_per_atom": 24, "magnetic_order": "ferromagnetic", "kind_of_order_is_decided_in_this_method": false}, "notes_on_the_results": {"notes": ["Part of Pb 6p lies far down, among the s bands, which pull its lower mark down to −13.1 eV, and can pull its centre too, which comes out at −4.38 eV, so neither is given as a value.", "Within 1.5 eV of the Fermi level the density of states, per eV and atom and averaged over about 0.1 eV, is highest (0.95) at −0.80 eV. It stays above half of that from −1.13 to −0.38 eV. Within 1.5 eV of the Fermi level it is lowest (0.15) at +0.60 eV.", "The remaining notes are on the crystal's structure and ground state.", "Learned potentials relaxed some other structures of this formula and put them higher, and DFT didn't calculate them, so one may still be lower.", "The magnetic order is undecided, since the lowest states are too close to rank with confidence."]}, "run_times": {"this_property": ["Our DFT code, r²SCAN single point with density of states (13 atoms, 7×7×7 k-mesh, 12×12×12 k-mesh for the density of states, spin-polarised): 5.7 min on 16 vCPUs (Intel Xeon)."]}}